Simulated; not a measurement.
{"step": "TiCpCl3* → TiCl3* + (Cp)*", "abbreviations": {"Cp": "cyclopentadienyl, C5H5"}, "face": "γ-TiAl(110)", "about": "Part of a network of reactions for the thermal atomic layer deposition of TiAl on itself. The slab was cut from the crystal at rev-vdW-DF2's lattice (a = 2.808, c = 4.064 Å), and is 8.4 Å thick, with its lowest 57% of atoms held and Al outermost. Its indices are those of the usual four-atom cell, whose a is √2 times that one. In rev-vdW-DF2 it had the lowest surface energy, by only 1 to 3%, of 8 endings of 5 low-index faces that aren't polar, each in its smallest cell, at chemical potentials midway between those of the film's equilibria with its two neighbouring solids. In rev-vdW-DF2's tests of this slab with Cl, CO and an adatom, a finer k-mesh than the energies' moved an energy of adsorption by up to 0.02 eV (1.3%), a wider cell (where the site was the same) by 0.02 eV (1.4%), and more held layers by 0.09 eV (6.0%), where the percentages are of those energies' mean size. The film is taken to be this form of the crystal, though it may grow in another, or be amorphous. The clean slab has no moment in rev-vdW-DF2, but r²SCAN+rVV10 has a magnetic state that is 5 meV an atom lower, which isn't used.", "method": "Plane-wave PAW DFT in our DFT code. rev-vdW-DF2 made the structures and vibrations, from starts that learned potentials proposed, and r²SCAN+rVV10, optB88-vdW and RPBE are single points on those structures. optB88-vdW is close kin to rev-vdW-DF2, so their agreement shows little, and RPBE has no dispersion, so it binds large fragments too weakly. A star marks what is adsorbed. Each fragment is alone in its cell on a clean face, where a film that grows is crowded and rough. Energies are electronic, with no zero-point energy unless they say so. The slab is Al48Ti36, with its lowest 48 atoms held, in a cell of 1.37 nm² by 27.5 Å, with a dipole correction. Its k-mesh is 2×2 shifted for structures and 3×3 for energies, which are extrapolated from a Gaussian smearing of 0.2 eV. Each energy had a search for lower electronic states. rev-vdW-DF2's also tested for a magnet, and the other methods have spin only where it found one. Wavenumbers are with the slab held still, so by the reduced mass the stretch of a bond to one of its atoms is too low, by up to about half where that atom is much the lighter. Reactants and products are each at their lowest found, and apart, from runs that aren't among those timed here. For a metal complex that any cycle doses, a whole silane, H2, O2, O3 and N2O, that is only among the forms in which it lands from the gas. Free molecules and solids were relaxed in rev-vdW-DF2 too, in cells and meshes of their own, and each method has one cutoff for them and the slab. Atoms count as bonded within 1.22 times the sum of their covalent radii plus 0.1 Å, and hollows of different stacking aren't told apart.", "search": "The learned potential PET-MAD began 64 scans, and refined the lowest, which it also tried at 24 other places. Another learned potential climbed from 32 copies of the lowest tops. DFT tried 1 of the lowest paths, and a lower one may exist. Moves between sites and conformers are taken to be faster than the step. One calculator jumped between all these structures, which is the likely cause of any warning on its trajectory's energy.", "known_errors": ["Against 15 barriers of small molecules on Ru, Rh, Ir and NiAl, derived from measurements (three are those of functionals that match molecular beams, one of them RPBE), the mean absolute error was 0.41 eV (46% of the mean size) in rev-vdW-DF2, 0.50 (55%) in r²SCAN+rVV10, 0.35 (39%) in optB88-vdW and 0.16 (18%) in RPBE. On average rev-vdW-DF2 put the 7 from the gas 0.56 eV (77%) too low, the 5 splittings on the surface 0.29 eV (31%) too low and the 3 recombinations 0.28 eV (22%) too high. In rev-vdW-DF2, 29 differences between them of over 0.2 eV (0.87 on average) were 58% off, and 86% had the right sign. So rev-vdW-DF2 missed our pass mark (0.2 eV and 25%, with differences under 50% off and 85% right in sign). RPBE met it. Trends between faces are barely tested. No measured case had a halogen, a precursor or a large ligand, or was on Mo or a silicide.", "In all 26 whole reactions that were checked against tabulated enthalpies (of metal halides, carbonyls and RuO₄), all four methods put the way from the gaseous precursor to the film too far uphill, by a mean 1.6 to 1.9 eV a molecule (47% to 57% of the mean size). Their spread doesn't show this error, and how it's shared among the steps is unknown.", "A random 162 steps were searched again on PET-MAD alone, about three times as hard and from another seed. In rev-vdW-DF2 its top was over 0.1 eV lower (about 14% of a typical barrier) in 24, and that much higher in 11. Only 10 of the lower ones were converged saddles that lead to the products, and those were at most 0.5 eV lower.", "As a test of the program alone, VASP made r²SCAN+rVV10 single points on the same structures for 1099 steps of smaller fragments without spin. Its barriers differed from our DFT code's by a mean 0.004 eV (0.6% of their mean size), and by at most 0.03."], "outcome": "The top is a saddle that was converged on DFT's forces, with a negative curvature along its mode. DFT relaxations from its two sides gave the structures before and after it. Those could stop at 0.05 eV/Å, so either may be a shelf and no true minimum. It's the highest point of a path of several stages, not all of which DFT followed. The saddle's mode hardly changes the reacting Ti–C distance, so it's mainly another motion, such as a turn, a slide or an approach to the slab.", "top_above_the_reactants_eV": {"rev-vdW-DF2": 1.01, "r²SCAN+rVV10": 1.1, "optB88-vdW": 1.12, "RPBE": 1.66, "range": "0.65 eV, 53% of their mean size (0.11 eV without RPBE)"}, "top_above_the_free_molecule_eV": {"rev-vdW-DF2": 0.08, "r²SCAN+rVV10": 0.19, "optB88-vdW": 0.04, "RPBE": 1.45, "range": "1.41 eV, 320% of their mean size (0.15 eV without RPBE)", "signs": "agree"}, "reaction_energy_eV": {"rev-vdW-DF2": -0.34, "r²SCAN+rVV10": -0.34, "optB88-vdW": -0.25, "RPBE": 0.08, "range": "0.42 eV, 166% of their mean size (0.09 eV without RPBE)", "signs": "differ, but only by RPBE's"}, "rates": {"about": "By transition-state theory, at kT/h over the highest in free energy of the top and the two sides, with no tunnelling, diffusion or count of equivalent paths. Where two fragments meet, a constant is per site, and is to be multiplied by both coverages. The adsorbate's atoms vibrate harmonically on a rigid slab, with imaginary modes and those under 50 cm⁻¹ raised to that, which understates the entropy of what is loosely bound.", "°C": [200, 300, 400], "forward": {"rev-vdW-DF2_zero_point_change_to_the_top_eV": -0.13, "rev-vdW-DF2_prefactor_over_the_top_at_300_°C_per_s": "6.7e+11", "log10_rate_constant_per_s": {"rev-vdW-DF2": [2.4, 4.0, 5.2], "r²SCAN+rVV10": [1.5, 3.3, 4.6], "optB88-vdW": [1.3, 3.1, 4.5], "RPBE": [-4.6, -1.7, 0.4], "range": [7.0, 5.7, 4.8], "range_without_RPBE": [1.1, 0.9, 0.7]}}, "backward": {"rev-vdW-DF2_zero_point_change_to_the_top_eV": -0.07, "rev-vdW-DF2_prefactor_over_the_top_at_300_°C_per_s": "9.4e+11", "log10_rate_constant_per_s": {"rev-vdW-DF2": [-1.6, 0.7, 2.4], "r²SCAN+rVV10": [-2.6, 0.0, 1.8], "optB88-vdW": [-1.8, 0.6, 2.3], "RPBE": [-4.1, -1.3, 0.7], "range": [2.5, 2.0, 1.7], "range_without_RPBE": [1.0, 0.7, 0.6]}}, "from_the_gas": {"about": "Of an ideal gas that is trapped at every collision, and then either leaves or takes this step, on 15 sites a nm².", "collisions_per_site_and_s_at_10_Pa": [5500.0, 5000.0, 4600.0], "log10_chance_per_collision": {"rev-vdW-DF2": [-5.2, -5.0, -4.9], "r²SCAN+rVV10": [-6.3, -6.0, -5.7], "optB88-vdW": [-4.7, -4.6, -4.6], "RPBE": [-19.7, -17.0, -15.1], "range": [15.0, 12.4, 10.5], "range_without_RPBE": [1.6, 1.4, 1.1]}}}, "in_rev-vdW-DF2": {"apart": {"TiCpCl3*": "Cl to 1 Al (×2)", "TiCl3*": "Ti to 4 Al and 1 Ti; Cl to 1 Al (×3)", "(Cp)*": "C to 1 Al (×2)"}, "along_the_path": {"before": {"eV_against_the_top_on_the_structures_mesh": -1.0, "parting_Ti1–C8_Å": 2.43, "bonded": "Ti to 4 Al and 1 Ti; Cl to 1 Al (×3)"}, "top": {"eV_against_the_top_on_the_structures_mesh": 0.0, "parting_Ti1–C8_Å": 4.52, "bonded": "Ti to 4 Al and 1 Ti; C to 1 Al (×2); H to 1 Ti; Cl to 1 Al (×3)"}, "after": {"eV_against_the_top_on_the_structures_mesh": -0.17, "parting_Ti1–C8_Å": 4.14, "bonded": "Ti to 4 Al and 1 Ti; C to 1 Al and 1 Ti (×2); H to 1 Ti (×2); Cl to 1 Al (×3)"}}, "at_the_top": {"bonds_to_the_slab_Å": {"Ti1–Ti(s)": [2.67], "Ti1–Al(s)": [2.82, 2.88, 2.92, 2.94], "C2–Al(s)": [2.53], "C10–Al(s)": [2.12], "H11–Ti(s)": [2.01], "Cl12–Al(s)": [2.41], "Cl13–Al(s)": [2.38], "Cl14–Al(s)": [2.51]}, "own_bonds_Å": {"C2–C4": 1.39, "C4–C6": 1.42, "C6–C8": 1.38, "C2–C10": 1.49, "C8–C10": 1.47, "C10–H11": 1.17, "Ti1–Cl12": 2.39, "Ti1–Cl13": 2.43, "Ti1–Cl14": 2.34}, "bader_charge_e": -2.02, "bader_charges_e": {"Ti1": 1.15, "C2": -0.26, "C4": -0.03, "C6": -0.03, "C8": -0.06, "C10": -0.6, "Cl12": -0.76, "Cl13": -0.76, "Cl14": -0.73}, "work_function_eV": {"clean": 4.29, "with_it": 4.33}, "d_band_centre_of_the_bonded_atoms_when_clean_eV": 1.13, "moment_of_the_cell_μB": 0.27, "largest_move_of_a_slab_atom_Å": 0.19, "wavenumbers_cm-1": "47i 55 61 69 74 102 112 120 126 136 154 164 172 180 226 273 292 341 540 583 651 713 793 807 845 859 897 950 1048 1059 1095 1115 1172 1266 1346 1386 1472 2139 2989 3076 3109 3128", "structure_Å": "Ti1 0.00 0.00 1.49; C2 4.55 -1.12 1.91; H3 4.66 -0.15 1.40; C4 4.59 -1.20 3.30; H5 5.07 -0.48 3.96; C6 3.81 -2.31 3.72; H7 3.67 -2.63 4.75; C8 3.26 -2.92 2.61; H9 2.71 -3.86 2.61; C10 3.67 -2.20 1.40; H11 4.24 -3.04 0.82; Cl12 1.86 1.13 2.48; Cl13 -1.59 1.58 2.43; Cl14 -1.18 -1.80 2.42; Ti(s) 0.10 -0.07 -1.17; Al(s) 2.11 -1.53 0.12; Al(s) -2.01 -1.50 0.07; Al(s) 2.19 1.34 0.09; Al(s) -2.06 1.35 0.11; Al(s) 6.31 -1.47 0.12; Ti(s) 4.15 -2.91 -1.19"}}, "notes": ["TiCpCl3* is taken as it lands from the gas, with no full bond from its Ti to the slab. A form with one may be much lower, and may be the one in which it lands on another face."], "doubts": ["Some of these results are doubtful; see the notes after them."], "notes_on_the_results": {"doubts": ["TiCpCl3* has a moment, but r²SCAN+rVV10 would make the whole slab a magnet. So that method ran without spin, and its energy includes rev-vdW-DF2's change with spin, of -0.10 eV.", "TiCpCl3* has a moment in RPBE that differs from rev-vdW-DF2's by over 2 μB, so that energy may include the slab's own magnetism.", "TiCl3* has a moment, but r²SCAN+rVV10 would make the whole slab a magnet. So that method ran without spin, and its energy includes rev-vdW-DF2's change with spin, of -0.01 eV.", "TiCl3* has a moment in RPBE that differs from rev-vdW-DF2's by over 2 μB, so that energy may include the slab's own magnetism.", "The top has a moment, but r²SCAN+rVV10 would make the whole slab a magnet. So that method ran without spin, and its energy includes rev-vdW-DF2's change with spin, of -0.01 eV.", "The top has a moment in RPBE that differs from rev-vdW-DF2's by over 2 μB, so that energy may include the slab's own magnetism."]}, "run_times": ["a search for a fragment's poses with the learned potential PET-MAD (98 atoms): 738 s on 16 vCPUs (AMD EPYC).", "a search for a step's saddles with the learned potential PET-MAD (98 atoms): 5,709 s on 16 vCPUs (Intel Xeon).", "rev-vdW-DF2 search for a saddle and its ends in our DFT code, with the learned potential PET-MAD choosing the steps (98 atoms): 2,049 s on 16 vCPUs (AMD EPYC).", "rev-vdW-DF2 relaxation of a slab in our DFT code (84 atoms): 24 s on 16 vCPUs (AMD EPYC).", "rev-vdW-DF2 single point on a slab in our DFT code, with a search for lower electronic states, 4 runs (84 to 98 atoms): 22 to 983 s each on 16 vCPUs (AMD EPYC, Intel Xeon).", "r²SCAN+rVV10 single point on a slab in our DFT code, with a search for lower electronic states, 2 runs (84 to 98 atoms): 122 to 161 s each on 16 vCPUs (AMD EPYC).", "optB88-vdW single point on a slab in our DFT code, with a search for lower electronic states, 2 runs (84 to 98 atoms): 37 to 679 s each on 16 vCPUs (AMD EPYC, Intel Xeon).", "RPBE single point on a slab in our DFT code, with a search for lower electronic states, 2 runs (84 to 98 atoms): 27 to 1,214 s each on 16 vCPUs (AMD EPYC, Intel Xeon).", "searches for saddles and their ends with a learned potential, and not DFT (98 atoms): 33 s on one shared H100.", "rev-vdW-DF2 force constants of an adsorbate by finite differences in our DFT code, 3 runs (98 atoms): 1,142 to 2,808 s each on 16 vCPUs (Intel Xeon)."]}